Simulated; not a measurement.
{"formula": "Ba2TmPaS6", "space_group": "P2_1/c", "property": "relaxed structure and formation energy", "method": {"name": "r²SCAN+rVV10", "program": "Our DFT code, and our DFT code for spin–orbit coupling", "known_error": "On compounds of Pa to Cm in our tests, with or without rVV10, it missed over 50 measured formation enthalpies by 0.07 to 0.08 eV per atom and 147 volumes by 2.2% on average. Its competing phases and elements may have used any of our builds. Put on one zero, their energies agreed within 0.13 meV per atom in nine of ten, but about one magnetic run in fifty ended in another state."}, "notes": ["A learned potential took the relaxation's first steps, and DFT finished it. No distortion of lower symmetry was looked for, except any that an order of spins or orbitals brings, so the crystal may be unstable against one.", "The values with spin–orbit coupling rest on a further run, with no atom moved. All the others leave it out. With Pa to Cm we haven't tested the coupling's effect on the formation energy against measurement, and it can differ much between functionals and between programs.", "The hull is built from a list of measured and predicted phases of these elements, in the same method. Most of those were relaxed by a learned potential and then loosely by DFT, which in a few left the potential's cell as it was.", "A label such as S1 counts that element's sites, in the structure's order.", "Our list of phases has no other structure of this formula, so none was compared.", "Few compounds of Pa have been made, so a missing competing phase is likelier than usual.", "Tm is calculated as trivalent, with its 4f electrons held in the core, so their moment and levels are left out. Its PAW file is pslibrary's, regenerated with an added f projector that was set by agreement with VASP.", "Protactinium has no stable isotope, so this crystal is radioactive.", "The gap in r²SCAN+rVV10 is usually too narrow, unless a real 4f level lies inside it.", "With spin–orbit coupling a gap in r²SCAN+rVV10 is usually too narrow, so it needn't be nearer the real one than the gap without."], "structure": {"cell": {"a": 7.156, "b": 7.379, "c": 12.503, "beta": 124.8}, "sites": [["Ba", "4e", 0.2343, 0.0588, 0.7494], ["Tm", "2a", 0, 0, 0], ["Pa", "2d", 0.5, 0, 0.5], ["S", "4e", 0.1621, 0.202, 0.4579], ["S", "4e", 0.2569, 0.7058, 0.4573], ["S", "4e", 0.3327, 0.0161, 0.2515]], "relaxed_in": "r²SCAN+rVV10", "before_relaxation": {"source": "a calculated one from the Alexandria database", "space_group": "P2_1/c", "cell": {"a": 7.216, "b": 7.454, "c": 12.603, "beta": 124.83}, "sites": [["Ba", "4e", 0.2333, 0.0588, 0.7493], ["Tm", "2a", 0, 0, 0], ["Pa", "2d", 0.5, 0, 0.5], ["S", "4e", 0.165, 0.2036, 0.4578], ["S", "4e", 0.2546, 0.7087, 0.4568], ["S", "4e", 0.3331, 0.0178, 0.2521]]}}, "values": {"formation_energy_eV_per_atom": -2.321, "energy_above_hull_meV_per_atom": 0, "band_gap_eV": 2.23, "gap_is_direct": false, "least_direct_gap_eV": 2.25, "density_g_per_cm3": 5.31, "volume_Å3_per_atom": 27.11, "magnetic_order_without_4f_moments": "none", "formation_energy_with_spin_orbit_eV_per_atom": -2.328, "band_gap_with_spin_orbit_eV": 2.05, "least_direct_gap_with_spin_orbit_eV": 2.1, "dimensions_of_bonding": 3, "is_polar": false, "nearest_neighbours_Å": {"Pa–S": 2.62, "Tm–S": 2.65, "Ba–S": 3.15}, "neighbours": {"Ba": "8 S at 3.15 to 3.56 Å [1 more S at 4.09 Å]", "Tm": "6 S (2 at 2.65, 2 at 2.66 and 2 at 2.67 Å) [TmS₆ octahedron]", "Pa": "6 S (2 at 2.62, 2 at 2.63 and 2 at 2.64 Å) [PaS₆ octahedron]", "S1": "1 Pa at 2.63 Å, 1 Tm at 2.67 Å and 3 Ba (1 at 3.17, 1 at 3.42 and 1 at 3.54 Å)", "S2": "1 Pa at 2.64 Å, 1 Tm at 2.66 Å and 3 Ba (1 at 3.18, 1 at 3.42 and 1 at 3.56 Å)", "S3": "1 Pa at 2.62 Å, 1 Tm at 2.65 Å and 2 Ba at 3.15 and 3.21 Å"}, "lowest_mixture_of_other_formulas": [{"formula": "Ba5Pa3S12", "space_group": "P-62m", "share_of_atoms": 0.533, "formation_energy_eV_per_atom": -2.245, "structure_is_by_analogy": true}, {"formula": "BaTm2S4", "space_group": "Pnma", "share_of_atoms": 0.35, "formation_energy_eV_per_atom": -2.51, "structure_is_from": "the Materials Project"}, {"formula": "BaPa2S6", "space_group": "C2/c", "share_of_atoms": 0.09, "formation_energy_eV_per_atom": -1.963, "structure_is_by_analogy": true}, {"formula": "BaS3", "space_group": "P-42_1m", "share_of_atoms": 0.027, "formation_energy_eV_per_atom": -1.321, "structure_is_from": "the Materials Project"}], "energy_above_that_mixture_meV_per_atom": -33}, "notes_on_the_results": {"notes": ["Through its 8 S, Ba shares faces with 1 Tm and 1 Pa, edges with 4 Ba, 2 Tm and 2 Pa, and corners with 6 Ba, 1 Tm and 1 Pa. Through its 6 S, Tm shares faces with 2 Ba, edges with 4 Ba, and corners with 2 Ba and 6 Pa. Through its 6 S, Pa shares faces with 2 Ba, edges with 4 Ba, and corners with 2 Ba and 6 Tm.", "The formation energy is relative to bcc Ba, hcp Tm (with weak ferromagnetic 5d moments in r²SCAN+rVV10; another order or stacking of that metal may lie slightly lower), tetragonal Pa and orthorhombic S₈.", "Formation energies here have false steps from one lanthanide to the next. The energy above the hull mostly cancels these steps. These calculations overstate the lanthanides' contraction. In our r²SCAN tests against measured cells, insulators' volumes were typically 2% too large with Pr or Nd and 1 to 2% too small with Dy to Tm, against 0.5% too large with Y, La or Lu. Tm's empty 4f level may really lie below the conduction band, and narrow the gap.", "No moments survive from a start with parallel spins.", "The band gap is indirect, from a point near k = (0.46, 0.42, −0.68) to the zone-boundary point k = (0.5, 0, 0). The least direct gap lies at a point near k = (0.5, 0.37, −0.33). Here k is in the reciprocal axes of the conventional cell.", "The earlier builds can't add it with PAW files that hold 4f electrons in the core. The two runs' gaps are 2.07 eV with the coupling and 2.24 eV without it, and the gap that is given adds that change to the ground state's own."]}, "run_times": {"relaxation_and_ground_state": ["The learned potential PET-OMat, first guess at the structure, which DFT may not use (20 atoms): 11 s on 4 vCPUs (AMD EPYC).", "Our DFT code, r²SCAN+rVV10 single point, 2 runs (20 atoms): 15 s (24 k-points, spin-polarised) and 15 s (72 k-points) on 16 vCPUs (Intel Xeon).", "Our DFT code, r²SCAN+rVV10 relaxation (20 atoms, 24 k-points, 5 steps): 20 s on 16 vCPUs (Intel Xeon).", "Our DFT code, r²SCAN+rVV10 single point with band energies, 3 runs (20 atoms, 24 k-points): from 10 s (bands at 10 k-points) to 34 s (bands at 55 k-points) on 16 vCPUs (Intel Xeon), summing to 75 s.", "Our DFT code, r²SCAN+rVV10 single point with band energies (20 atoms, 12 k-points, bands at 15 k-points): 32 s on 4 vCPUs (Intel Xeon).", "Our DFT code, r²SCAN+rVV10+SOC single point with band energies (20 atoms, 12 k-points, bands at 15 k-points, with a search for the band edges over many further k-points): 4.6 min on 4 vCPUs (Intel Xeon).", "Together these used 55 vCPU-minutes."]}}